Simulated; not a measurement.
{"formula": "Sc2RhB6", "space_group": "Pbam", "property": "electric field gradients and quadrupole couplings", "method": {"name": "r²SCAN", "program": "dft", "known_error": "In our tests on 74 crystals, 83 quadrupole couplings of various elements lay typically 10% from the measured ones, and within 25% four times in five, though small ones can be far off."}, "notes": ["The gradients are for atoms at rest. Vzz is the tensor's principal value of largest size. A coupling is the size of eQVzz/h, for the isotope's tabulated quadrupole moment Q (Stone, IAEA, INDC(NDS)-0833, 2021). A site's number counts its element's sites in the structure's order."], "caution": "Some of these results are doubtful; see the notes after them.", "values": {"sites": {"Sc1": {"Vzz_1e21_V_per_m2": 0.57, "asymmetry": 0.27, "isotope": "45Sc", "quadrupole_coupling_size_MHz": 3.01, "highest_NQR_line_MHz": 0.641}, "Sc2": {"Vzz_1e21_V_per_m2": -0.97, "asymmetry": 0.15, "isotope": "45Sc", "quadrupole_coupling_size_MHz": 5.17, "highest_NQR_line_MHz": 1.1}, "Rh": {"Vzz_1e21_V_per_m2": -3.66, "asymmetry": 0.32}, "B1": {"Vzz_1e21_V_per_m2": 0.78, "asymmetry": 0.41, "Vzz_axis": "along c", "isotope": "11B", "quadrupole_coupling_size_MHz": 0.762, "highest_NQR_line_MHz": 0.392}, "B2": {"Vzz_1e21_V_per_m2": 1.07, "asymmetry": 0.55, "Vzz_axis": "along c", "isotope": "11B", "quadrupole_coupling_size_MHz": 1.05, "highest_NQR_line_MHz": 0.551}, "B3": {"Vzz_1e21_V_per_m2": -0.58, "asymmetry": 0.83, "Vzz_axis": "at 26° to its shortest bond (to B)", "isotope": "11B", "quadrupole_coupling_size_MHz": 0.57, "highest_NQR_line_MHz": 0.316}, "B4": {"Vzz_1e21_V_per_m2": 1.17, "asymmetry": 0.48, "Vzz_axis": "along c", "isotope": "11B", "quadrupole_coupling_size_MHz": 1.15, "highest_NQR_line_MHz": 0.596}, "B5": {"Vzz_1e21_V_per_m2": 0.95, "asymmetry": 0.77, "Vzz_axis": "along c", "isotope": "11B", "quadrupole_coupling_size_MHz": 0.928, "highest_NQR_line_MHz": 0.508}, "B6": {"Vzz_1e21_V_per_m2": 0.87, "asymmetry": 0.5, "Vzz_axis": "along c", "isotope": "11B", "quadrupole_coupling_size_MHz": 0.856, "highest_NQR_line_MHz": 0.445}}}, "structure": {"cell": {"a": 8.9, "b": 11.182, "c": 3.452}, "sites": [["Sc", "4g", 0.0558, 0.1261, 0], ["Sc", "4g", 0.1814, 0.4144, 0], ["Rh", "4g", 0.1406, 0.6803, 0], ["B", "4h", 0.0201, 0.287, 0.5], ["B", "4h", 0.0541, 0.5637, 0.5], ["B", "4h", 0.1034, 0.972, 0.5], ["B", "4h", 0.1314, 0.8187, 0.5], ["B", "4h", 0.204, 0.2377, 0.5], ["B", "4h", 0.2478, 0.0782, 0.5]], "relaxed_in": "r²SCAN", "starting_structure": "a calculated one from the Materials Project"}, "ground_state": {"method": "r²SCAN", "program": "dft", "energy_above_hull_meV_per_atom": 0, "magnetic_order": "none"}, "notes_on_the_results": {"notes": ["By Löwdin's projections, B2's p orbital along the axis of Vzz holds 0.84 electrons, and the two across it 0.89 each on average; B4's p orbital along the axis of Vzz holds 0.84 electrons, and the two across it 0.89 each on average; B5's p orbital along the axis of Vzz holds 0.86 electrons, and the two across it 0.88 each on average. These counts move charge from anions to cations, so they compare only between sites with like neighbours, and to about 0.03 electron. In our tests an imbalance of under 0.2 electron followed the gradient poorly.", "At Sc1, Sc2 and Rh, a coarser mesh of k-points may change the gradient by up to a quarter, or by 0.04 × 10²¹ V/m² where it is small.", "Where the asymmetry is near 1, Vzz's sign and axis say little."]}, "run_times": {"this_property": ["r²SCAN single point with electric field gradients, 2 runs (36 atoms): 11 s (162 k-points) and 19 s (320 k-points) on 16 vCPUs (AMD EPYC).", "r²SCAN single point (36 atoms, 240 k-points): 25 s on 16 vCPUs (AMD EPYC).", "Together these used 15 vCPU-minutes."]}}